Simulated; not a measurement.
{"formula": "HgCd2S3", "space_group": "Cmc2_1", "property": "point defect", "of": {"defect": "interstitial H"}, "method": {"name": "r²SCAN+rVV10 supercell at one k-point, searched from several starting structures in PBEsol, corrected for its size, and set against HSE06's band edges", "program": "VASP 6.6.1, with our DFT code for the band edges and the permittivity, and pydefect 0.10.1 for the correction", "known_error": "Hydrogen's levels were 0.07 eV from measured ones on average in eight semiconductors; formation energies were 0.5 eV off for Schottky and Frenkel pairs, nearly all in halides, and a like calculation of neutral oxygen vacancies was 0.8 eV off."}, "notes": ["Charges from +1 to −1 were calculated, in a supercell of 48 atoms whose images lie 9.9 Å apart. There, at one mean-value k-point, away from Γ, VASP relaxed twelve defect structures with PBEsol, and then, with r²SCAN+rVV10, the best at each charge that the defect held. A relaxation stops, often at its first step in the second functional, once it is predicted to gain under 4 meV more in the first or 8 meV in the second, and that gain is counted. One that runs out of steps may have up to 50 meV left. The size correction (after Kumagai and Oba) uses a static permittivity of 11.0 to 12.2 by axis.", "H₂ is taken as no richer than at 1000 K and 1 bar, and all else is at 0 K. Steam and hydrogen's other gaseous compounds are counted only as solids at 0 K, so in a crystal that hydrogen reduces easily the true formation energy is higher.", "Only its likeliest places were calculated, so a lower one may have been missed. Only the nearest neighbours are listed, so longer bonds may be left out.", "The remaining notes are on the crystal's structure and ground state.", "Without spin–orbit coupling, a narrow gap in r²SCAN+rVV10 of a compound of Sb, Te, Hg or Tl can be too wide as well as too narrow."], "values": {"host_band_gap_eV": 1.61, "stable_charges": [1, 0], "transition_levels": [{"charges": "+1/0", "above_valence_band_eV": 1.6, "below_conduction_band_eV": 0.01, "kind": "shallow donor"}], "formation_energy_with_fermi_level_at_valence_band_top_eV": {"+1": 0.02, "0": 1.62, "-1": 3.91}, "formation_energy_with_fermi_level_in_mid_gap_eV": 0.83, "growth_for_these_energies": {"favours_the_defect": "most", "chemical_potentials_from_elements_at_0_K_eV": {"H": -0.71}, "in_equilibrium_with": ["H₂ gas at 1000 K and 1 bar"]}}, "structure": {"cell": {"a": 12.447, "b": 7.189, "c": 6.767}, "sites": [["Hg", "4a", 0, 0.1678, 0], ["Cd", "8b", 0.1669, 0.3331, 0.4997], ["S", "4a", 0, 0.1683, 0.6216], ["S", "8b", 0.1679, 0.3351, 0.125]], "relaxed_in": "r²SCAN+rVV10", "starting_structure": "a calculated one from the Alexandria database"}, "ground_state": {"method": "r²SCAN+rVV10", "program": "our DFT code", "energy_above_hull_meV_per_atom": 17, "magnetic_order": "none"}, "notes_on_the_results": {"notes": ["Aligned by the mean electrostatic potential, HSE06's valence-band top lies 0.36 eV below r²SCAN+rVV10's, and its conduction-band bottom 0.28 eV above r²SCAN+rVV10's, whose gap is 0.98 eV with the supercell's settings. These values leave out spin–orbit coupling, which narrows the ground state's gap by 0.02 eV. Unless it is said below, a deep level stays put while those edges move, so its depth changes by that edge's shift.", "The level (+1/0) is shallow: no deeper state of its electron was found by a search that began in PBEsol, and a hydrogen-like model with a calculated band mass of 0.13 free-electron masses binds it by roughly 0.014 eV. No negative state was found to be stable in the gap (though the crossing (+1/−1) lies only 0.33 eV inside the conduction band).", "At a charge of +1, it has 1 S at 1.32 Å.", "At a charge of −1 it or the atoms near it can rearrange, but the best such structure that was found misses being stable by 0.67 eV where it comes nearest: it has 2 Cd at 1.95 to 2.00 Å."]}, "run_times": {"this_property": ["Our DFT code, r²SCAN single point, 2 runs (12 atoms): 9 s (36 k-points) and 24 s (128 k-points) on 4 vCPUs (AMD EPYC).", "Our DFT code, r²SCAN single point with band energies, 2 runs (12 atoms, 36 k-points): 11 s (bands at 4 k-points) and 29 s (bands at 55 k-points) on 4 vCPUs (AMD EPYC).", "Our DFT code, HSE06 single point (12 atoms, 64 k-points): 2.5 min on 16 vCPUs (Intel Xeon).", "Our DFT code, r²SCAN single point with band energies (12 atoms, 64 k-points, bands at 4 k-points): 25 s on 4 vCPUs (Intel Xeon).", "Our DFT code, r²SCAN DFPT Γ-point phonons, permittivity and Born charges with their ground state (12 atoms, 96 k-points, 336-point k-mesh for the density and further k-points of its own for the field's response): 4.8 min on 16 vCPUs (Intel Xeon).", "pydefect, finite-size charge corrections, 12 runs: 2 s each on 4 vCPUs (Intel Xeon), summing to 24 s.", "Its runs, timed or not, include those on the perfect crystal, and any on an element, but not those behind its hull of competing phases."]}}